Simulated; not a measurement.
{"material": "amorphous Hf₀.₆Sc₀.₄O₁.₈ on monolayer WSe₂", "family": "amorphous insulators on monolayer channels", "design": {"channel": "WSe2", "host": "Hf", "guest": "Sc", "share": 0.4, "nitrogen": 0}, "what": "one cell of amorphous Hf₀.₆Sc₀.₄O₁.₈", "formula": "Hf21Sc14O63", "method": "Quenched from the melt with the learned potential PET-MAD, which also gave the vibrations, and relaxed with its cell in r²SCAN (our DFT code). The gap with vibrations is from one snapshot, so its difference from the gap at rest is noisy. A gap is at Γ. It passes over one filled level for every 20 anions, and up to as many empty ones that are spread over fewer than ten atoms. The optical permittivity is from r²SCAN in VASP.", "check_against_measurements": {"summary": "This method failed its check, against 20 barriers for holes by photoemission on MoS₂ and WS₂ of one or more layers. A change of insulator was 1.31 eV off (root mean square), where 0.5 was allowed and predicting no change gives 1.28. The values were 1.0 eV off, and the worst, one each of TiO₂ and ZnO, 2.5 eV. Three changes of channel on silica were 0.95 eV off, against 0.57. Six conduction edges by internal photoemission were from 0.4 eV too low to 1.4 eV too high. These figures are from before hydrogen was tethered to the anions in the melt. The channel's gap, which the barrier for electrons subtracts, is unchecked, as are the density, the permittivity and the bonds.", "properties": {}}, "caveats": ["By our own rule, a cell is partly crystallised if its cations' strongest Bragg peak is over half a perfect crystal's. Glassy ones have 0.15 to 0.4 of it, and some lie between.", "The hybrid's gaps of these glasses can miss those of real films by about 2 eV either way. Silica's is 9.9 eV against a measured 8.9 (Afanas'ev and Stesmans, 2000)."], "quench_ps": 13.8, "partly_crystallised": false, "density_g_cm3": 6.873, "optical_permittivity_zz": 3.986, "gap_ev": {"r2scan": 4.589, "hse06": 5.758, "dielectric_dependent_pbe0": 6.531, "dielectric_dependent_pbe0_with_vibrations": 6.272}, "cations": {"Hf": {"anions_around": 6.095, "median_bond_angstrom": 2.085}, "Sc": {"anions_around": 5.714, "median_bond_angstrom": 2.092}}, "largest_force_left_ev_angstrom": 0.056, "structure_from_learned_potential": {"lattice_angstrom": [[10.907, 0.0, 0.0], [0.0, 10.907, 0.0], [0.0, 0.0, 10.907]], "sites_fractional": [["Hf", 0.8045, 0.565, 0.6536], ["Hf", 0.785, 0.0929, 0.623], ["Hf", 0.9567, 0.5346, 0.3847], ["Sc", 0.2714, 0.5901, 0.4104], ["Sc", 0.4801, 0.0729, 0.3386], ["O", 0.8919, 0.8094, 0.61], ["O", 0.6806, 0.6698, 0.2132], ["Hf", 0.6106, 0.1708, 0.0996], ["O", 0.7601, 0.0651, 0.0621], ["O", 0.1541, 0.7388, 0.8053], ["O", 0.8657, 0.2519, 0.8939], ["O", 0.6343, 0.4334, 0.2569], ["O", 0.8814, 0.5279, 0.1218], ["Hf", 0.2944, 0.2535, 0.5581], ["O", 0.5603, 0.4193, 0.4696], ["O", 0.4554, 0.2102, 0.4666], ["O", 0.9245, 0.6567, 0.7827], ["O", 0.0815, 0.1577, 0.8931], ["Sc", 0.1155, 0.0369, 0.6532], ["O", 0.1817, 0.2676, 0.1789], ["Sc", 0.5949, 0.6888, 0.8737], ["O", 0.2524, 0.5489, 0.0912], ["Hf", 0.3316, 0.7924, 0.7858], ["O", 0.5658, 0.0073, 0.1929], ["Sc", 0.4701, 0.5338, 0.646], ["O", 0.8698, 0.4102, 0.7269], ["Sc", 0.5542, 0.2794, 0.6221], ["Hf", 0.544, 0.8303, 0.5818], ["O", 0.8131, 0.9028, 0.2496], ["O", 0.4808, 0.6558, 0.5113], ["O", 0.3568, 0.8461, 0.6113], ["O", 0.7583, 0.5376, 0.915], ["O", 0.7207, 0.2416, 0.5369], ["O", 0.0345, 0.0671, 0.3311], ["O", 0.2182, 0.6265, 0.5777], ["Sc", 0.6058, 0.6097, 0.376], ["Hf", 0.0712, 0.7123, 0.6438], ["O", 0.3168, 0.807, 0.9772], ["O", 0.9573, 0.1332, 0.6724], ["O", 0.1196, 0.5531, 0.3119], ["Hf", 0.1519, 0.0878, 0.1948], ["O", 0.9499, 0.7199, 0.3418], ["O", 0.8286, 0.0231, 0.457], ["O", 0.6236, 0.9941, 0.6172], ["Hf", 0.1371, 0.8697, 0.9666], ["Hf", 0.1939, 0.3878, 0.0461], ["Sc", 0.5612, 0.0435, 0.798], ["Hf", 0.8675, 0.074, 0.2544], ["O", 0.0478, 0.7077, 0.0327], ["O", 0.2334, 0.0806, 0.5135], ["Hf", 0.447, 0.3727, 0.3316], ["O", 0.222, 0.968, 0.797], ["O", 0.7251, 0.1979, 0.2693], ["O", 0.4157, 0.1402, 0.7273], ["O", 0.7253, 0.7917, 0.9585], ["O", 0.9821, 0.098, 0.1076], ["Sc", 0.675, 0.8446, 0.1339], ["Sc", 0.4032, 0.9546, 0.0917], ["O", 0.1197, 0.8733, 0.5601], ["O", 0.5135, 0.8603, 0.7961], ["O", 0.2431, 0.7621, 0.3362], ["O", 0.3153, 0.0154, 0.2733], ["O", 0.5401, 0.5766, 0.0149], ["O", 0.768, 0.5366, 0.4622], ["Hf", 0.7266, 0.3587, 0.8458], ["Sc", 0.0155, 0.2902, 0.7834], ["Hf", 0.6963, 0.5191, 0.1032], ["O", 0.7732, 0.008, 0.8014], ["O", 0.1804, 0.2302, 0.7017], ["O", 0.6825, 0.7063, 0.7059], ["O", 0.3955, 0.3717, 0.6566], ["O", 0.9775, 0.5652, 0.5627], ["O", 0.4287, 0.6359, 0.7879], ["O", 0.4653, 0.9193, 0.4337], ["O", 0.6353, 0.4556, 0.7021], ["O", 0.6549, 0.2087, 0.7605], ["O", 0.9111, 0.3616, 0.3582], ["Hf", 0.9493, 0.5753, 0.9567], ["Hf", 0.277, 0.9055, 0.4488], ["Hf", 0.2775, 0.1474, 0.863], ["Sc", 0.8253, 0.8286, 0.7987], ["O", 0.6583, 0.3351, 0.0204], ["O", 0.6746, 0.7778, 0.4504], ["O", 0.058, 0.4322, 0.923], ["O", 0.4258, 0.5549, 0.2857], ["O", 0.2469, 0.0416, 0.0232], ["O", 0.9744, 0.9135, 0.8852], ["Hf", 0.9048, 0.0802, 0.9393], ["Hf", 0.8402, 0.8405, 0.4321], ["O", 0.474, 0.2325, 0.2173], ["Hf", 0.7369, 0.3435, 0.3874], ["O", 0.4945, 0.0832, 0.9731], ["Sc", 0.0945, 0.7243, 0.219], ["Sc", 0.4038, 0.6448, 0.1109], ["O", 0.3101, 0.3074, 0.941], ["O", 0.2872, 0.3869, 0.4265], ["O", 0.1229, 0.8928, 0.1505], ["O", 0.4953, 0.8021, 0.1234]]}, "structure_after_r2scan": {"lattice_angstrom": [[11.395, -0.191, 0.027], [-0.191, 11.091, -0.222], [0.027, -0.222, 10.302]], "sites_fractional": [["Hf", 0.814, 0.5653, 0.668], ["Hf", 0.7793, 0.1015, 0.6461], ["Hf", 0.9447, 0.5395, 0.359], ["Sc", 0.2706, 0.5758, 0.4094], ["Sc", 0.4859, 0.0719, 0.3344], ["O", 0.9054, 0.8235, 0.617], ["O", 0.6602, 0.6708, 0.223], ["Hf", 0.6203, 0.1646, 0.0954], ["O", 0.7768, 0.0853, 0.0723], ["O", 0.1457, 0.7514, 0.7958], ["O", 0.8514, 0.2245, 0.852], ["O", 0.6386, 0.4329, 0.2646], ["O", 0.8831, 0.547, 0.1571], ["Hf", 0.3041, 0.2465, 0.5669], ["O", 0.5657, 0.4236, 0.4841], ["O", 0.465, 0.2135, 0.4654], ["O", 0.9289, 0.6622, 0.7983], ["O", 0.0649, 0.1884, 0.9068], ["Sc", 0.0874, 0.0466, 0.574], ["O", 0.191, 0.2588, 0.1879], ["Sc", 0.575, 0.7198, 0.8921], ["O", 0.2822, 0.5219, 0.0946], ["Hf", 0.3213, 0.7594, 0.7521], ["O", 0.5723, 0.0004, 0.1856], ["Sc", 0.493, 0.5258, 0.6681], ["O", 0.8767, 0.4129, 0.7262], ["Sc", 0.5595, 0.2823, 0.6255], ["Hf", 0.5411, 0.8412, 0.571], ["O", 0.8137, 0.9083, 0.2489], ["O", 0.4914, 0.6582, 0.5392], ["O", 0.3562, 0.8649, 0.601], ["O", 0.785, 0.5195, 0.9309], ["O", 0.727, 0.2532, 0.5568], ["O", 0.0286, 0.0751, 0.3639], ["O", 0.2278, 0.6511, 0.5844], ["Sc", 0.61, 0.6027, 0.3959], ["Hf", 0.0642, 0.7294, 0.6259], ["O", 0.3096, 0.839, 0.934], ["O", 0.9529, 0.1433, 0.6455], ["O", 0.1136, 0.5574, 0.3188], ["Hf", 0.1514, 0.0869, 0.2175], ["O", 0.9502, 0.7282, 0.3441], ["O", 0.8202, 0.0217, 0.4693], ["O", 0.6132, 0.0098, 0.6126], ["Hf", 0.1325, 0.8697, 0.9629], ["Hf", 0.1928, 0.3744, 0.0459], ["Sc", 0.5175, 0.0483, 0.7811], ["Hf", 0.8651, 0.0798, 0.2697], ["O", 0.0709, 0.7021, 0.043], ["O", 0.2456, 0.0815, 0.4757], ["Hf", 0.4575, 0.3669, 0.3365], ["O", 0.1476, 0.9926, 0.7529], ["O", 0.7186, 0.191, 0.2861], ["O", 0.3789, 0.1334, 0.7152], ["O", 0.7222, 0.7949, 0.9771], ["O", 0.9912, 0.0973, 0.1269], ["Sc", 0.6636, 0.8417, 0.1518], ["Sc", 0.4002, 0.9512, 0.0697], ["O", 0.1227, 0.8647, 0.5031], ["O", 0.5056, 0.8547, 0.7756], ["O", 0.2736, 0.7414, 0.3132], ["O", 0.329, 0.0089, 0.2532], ["O", 0.5545, 0.5662, 0.0122], ["O", 0.7713, 0.5385, 0.4667], ["Hf", 0.7345, 0.3509, 0.8477], ["Sc", 0.0049, 0.2904, 0.7636], ["Hf", 0.6982, 0.5203, 0.1068], ["O", 0.7901, 0.9975, 0.8021], ["O", 0.1618, 0.2369, 0.6758], ["O", 0.6953, 0.6944, 0.733], ["O", 0.4092, 0.3687, 0.67], ["O", 0.9752, 0.5803, 0.5573], ["O", 0.4219, 0.6293, 0.8057], ["O", 0.4735, 0.9079, 0.4092], ["O", 0.6456, 0.4476, 0.7169], ["O", 0.6304, 0.2012, 0.7785], ["O", 0.9048, 0.362, 0.3552], ["Hf", 0.958, 0.5744, 0.9715], ["Hf", 0.2894, 0.8981, 0.4252], ["Hf", 0.2299, 0.1358, 0.8461], ["Sc", 0.8271, 0.823, 0.8159], ["O", 0.6735, 0.3318, 0.0306], ["O", 0.681, 0.7778, 0.4618], ["O", 0.0536, 0.435, 0.9369], ["O", 0.4376, 0.5478, 0.3026], ["O", 0.2294, 0.0405, 0.0131], ["O", 0.9654, 0.9088, 0.9231], ["Hf", 0.9133, 0.0811, 0.9465], ["Hf", 0.8393, 0.8429, 0.4349], ["O", 0.4876, 0.2273, 0.2126], ["Hf", 0.7397, 0.3451, 0.3966], ["O", 0.5, 0.0754, 0.972], ["Sc", 0.1035, 0.7352, 0.2353], ["Sc", 0.4213, 0.6249, 0.1255], ["O", 0.2908, 0.2957, 0.9244], ["O", 0.3023, 0.3847, 0.4331], ["O", 0.1292, 0.8981, 0.1683], ["O", 0.4927, 0.7929, 0.0726]]}, "run_times": ["r²SCAN and HSE06 on the channel in our DFT code, 2 runs (3 to 12 atoms): 24 to 45 s each on 16 vCPUs (AMD EPYC, Intel Xeon).", "melt, quench and vibrations of the glass with PET-MAD, 6 runs (98 atoms): 1,134 to 1,281 s each on 4 vCPUs (Intel Xeon).", "r²SCAN relaxation of the glass in our DFT code, 6 runs (98 atoms): 154 to 332 s each on 16 vCPUs (AMD EPYC, Intel Xeon).", "levels of the glass in our DFT code, once with HSE06 and twice with dielectric-dependent PBE0, 6 runs (98 atoms): 350 to 711 s each on 16 vCPUs (AMD EPYC, Intel Xeon).", "melt and quench of the film with PET-MAD, 16 runs (138 atoms): 1,735 to 2,803 s each on 4 vCPUs (AMD EPYC).", "relaxation of the sheet on the film with PET-MAD and D3, 16 runs (174 atoms): 469 to 743 s each on 4 vCPUs (AMD EPYC).", "r²SCAN+rVV10 relaxation of the stack in our DFT code, 16 runs (174 atoms): 105 to 289 s each on 16 vCPUs (AMD EPYC, Intel Xeon)."]}